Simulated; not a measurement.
{"formula": "Ca3TeSe2", "space_group": "Immm", "property": "refractive index and optical absorption", "method": {"name": "r²SCAN+rVV10 by independent particles, moved to HSE06's gap, without excitons, local fields, phonons or spin–orbit coupling", "program": "dft", "known_error": "In our tests on 54 crystals with direct gaps over 1.2 eV, it missed the refractive index measured below the gap by 3% on average, while Abbe numbers were about a quarter too high, and absorption near the edge was often only half the measured."}, "notes": ["If p, d or f levels of Te form a band edge, spin–orbit coupling mixes them, which can brighten a weak or forbidden transition, though not one that parity forbids, and can shrink the spread between polarisations.", "The onsets share the error of HSE06's gap. In our tests on 150 semiconductors to which it gave 1 to 4 eV, HSE06 missed the measured gap by 0.3 eV on average, and was up to about 1 eV too narrow in ionic ones.", "Coordinates of k are in the reciprocal axes of the conventional cell.", "The remaining notes are on the crystal's structure and ground state.", "The gap in r²SCAN+rVV10 is typically 20 to 30% too narrow, by our tests.", "With spin–orbit coupling a gap in r²SCAN+rVV10 is usually too narrow, so it needn't be nearer the real one than the gap without."], "caution": "Some of these results are doubtful; see the notes after them.", "values": {"refractive_index_at_long_wavelengths": 2.32, "electronic_permittivity": 5.38, "refractive_index_at_589_nm": 2.45, "refractive_index_at_589_nm_by_polarisation": {"along a": 2.46, "along b": 2.45, "along c": 2.45}, "birefringence_at_long_wavelengths": 0.004, "birefringence_at_589_nm": 0.01, "abbe_number": null, "onset_of_direct_absorption_at_1_per_μm_eV": 3.2, "onset_above_band_gap_eV": 0.7, "onset_of_direct_absorption_at_10_per_μm_eV": 3.75, "direct_absorption_at_589_nm_per_μm": 0, "efficiency_of_an_ideal_solar_cell_0.5_μm_thick_by_direct_absorption_percent": 2.4}, "structure": {"cell": {"a": 4.271, "b": 6.082, "c": 12.859}, "sites": [["Ca", "2a", 0, 0, 0], ["Ca", "4i", 0, 0, 0.3222], ["Te", "2d", 0.5, 0, 0.5], ["Se", "4j", 0.5, 0, 0.1651]], "relaxed_in": "r²SCAN+rVV10", "starting_structure": "a calculated one from the Alexandria database"}, "ground_state": {"method": "r²SCAN+rVV10", "program": "dft", "energy_above_hull_meV_per_atom": 25, "magnetic_order": "none"}, "notes_on_the_results": {"notes": ["Every transition is moved up by 0.46 eV, which makes the least direct gap 3.00 eV, as in HSE06. The band gap in HSE06 is 2.50 eV, and without phonons nothing is absorbed between the two.", "The transition across r²SCAN+rVV10's least direct gap, at the zone-boundary point k = (0, 0, 1), is weak: its Kane energy 2|p|²/m is 0.82 eV, as a mean over polarisations (2.5 along a, 0.00 along b and 0.00 along c). The first transition at that point whose mean Kane energy is 1 eV or more lies 0.75 eV higher.", "Some polarisation reaches 1 per μm at 3.02 eV, and at 3.65 eV all of them do, a spread of 0.63 eV. By axis, it is first reached at 3.02 eV along a, 3.65 eV along b and 3.56 eV along c.", "Up to 10 eV, the mean ε₂, smoothed by 0.1 eV, has a peak of 8.7 at 6.3 eV.", "The mean index rises by 0.1136 from 656 to 486 nm, for an Abbe number of 12.8, which doesn't count, since with phonons the crystal would absorb some of that light across its indirect gap.", "Sunlight (AM1.5G) offers 6.2 mA/cm² above the band gap of 2.50 eV, of which a film 500 nm thick on a mirror, with no reflection at its front, absorbs 1.2 by direct transitions. With only the radiative loss of a perfect absorber with that gap, a film's efficiency would be 2.4%. With so indirect a gap a real film also absorbs with a phonon's help, as silicon does, and could be far more efficient.", "Spin–orbit coupling, which is left out, narrows the least direct gap by 0.11 eV, and may move the onsets by as much."]}, "run_times": {"this_property": ["HSE06 single point with band energies (6 atoms, 72 k-points, bands at 1 k-point): 12 s on 16 vCPUs (AMD EPYC).", "r²SCAN+rVV10 single point with independent-particle optics (6 atoms, 120 k-points, 60-point k-mesh for the optics, 85 bands, k·p interpolation between the k-points): 33 s on 4 vCPUs (AMD EPYC).", "r²SCAN+rVV10 single point with independent-particle optics (6 atoms, 120 k-points, 1 k-point for the optics, 29 empty bands): 15 s on 4 vCPUs (AMD EPYC).", "Together these used 6.4 vCPU-minutes."]}}